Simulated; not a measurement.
{"material": "P6₃/mmc Ru(0001) on Fm-3m Co₂MnSi(111)", "family": "joints between two conductors", "design": {"substrate": "Co2MnSi", "film": "Ru", "fit": 1}, "method": "One abrupt interface between two stoichiometric slabs in vacuum, at 0 K, with the film strained to the substrate. Indices are on the axes of each space group's standard setting. Each crystal was relaxed beforehand in r²SCAN+rVV10 in VASP. The learned potential PET-MAD ranked its faces and endings, and with D3 chose the arrangement, and but for magnetic metals and some other magnets set the film's thinning and inner displacements and each slab's far face, which DFT holds as they are. r²SCAN+rVV10 in our DFT code (PAW, 480 eV, dipole correction) relaxed up to 6 Å on each side of the interface, and the same atoms of each slab alone, for up to three pairs of endings. The values are those of the pair with the highest work of separation less the cost of its two cuts, which is the potential's less what the bare slabs gain in DFT.", "check_against_measurements": {"summary": "The works were compared with published values for 30 pairs. The 6 pairs of solid elements, whose values rest on estimated surface energies, were 0.27 J/m² off (root mean square), but the 24 of a metal on a carbide, nitride or boride, mostly measured as liquid drops and then raised by 28% (the median by which the solid metals' calculated surface energies exceed their liquids' measured surface tensions), were 1.3 J/m² too high on average, and their differences hardly beat predicting none (1.15 against 1.26 J/m²). The work functions of 41 faces, nearly all of elements, were 0.31 eV off, and 0.11 eV too low on average. Works between other compounds, and the distance, are unchecked. About a fifth of the library was added after this comparison: most of its magnets, ordered alloys and semimetals, every crystal of over 24 atoms, and those with Pr, Nd or a noble gas.", "properties": {"work of separation": {"bar": "missed, with an error in a change of 1.18 J/m², against a bar of 0.45 and 1.44 for predicting no change", "least_change_taken_as_resolved": "1.45 J/m²"}, "contact potential": {"bar": "missed, with an error in a change of 0.41 eV, against a bar of 0.30 and 0.82 for predicting no change", "least_change_taken_as_resolved": "0.45 eV"}}}, "warnings": ["Nothing tests how far the two crystals would react in time, or whether this interface could be grown. Other faces, endings or oxygen contents can give very different values."], "substrate": {"formula": "Co2MnSi", "space_group": "Fm-3m", "lattice_lengths_A": [5.573, 5.573, 5.573], "face": "(111)", "cells_in_the_ending": 1, "outer_planes_before_relaxing": "Si, Co at 0.8 Å, Mn at 1.6 Å, Co at 2.4 Å", "on_the_relaxed_bare_face": "each element's outermost atom lies at a depth of 0.0 Å for Si, 0.7 Å for Co and 1.3 Å for Mn", "bare_work_function_eV": 5.2}, "film": {"formula": "Ru", "space_group": "P6_3/mmc", "lattice_lengths_A": [2.699, 2.699, 4.267], "face": "(0001)", "cells_in_the_ending": 1, "outer_planes_before_relaxing": "Ru, Ru at 2.1 Å", "note": "The lattice lengths are the unstrained crystal's, and the bare levels the strained film's.", "bare_work_function_eV": 5.27}, "fit": "7 cells of Ru(0001) on 3 of Co₂MnSi(111), with [1-540] along [1-21], in 40.3 Å² and 90 atoms; the film is strained by −4.4% and −4.4% in the plane and +2.1% along its normal", "values": {"work_of_separation_J_per_m2": 4.5, "shortest_distance_across_A": 2.3, "contact_potential_eV": 0.07}, "standard_errors": {}, "definitions": {"work_of_separation_J_per_m2": "The energy to part the interface into two relaxed slabs, with the film still strained.", "shortest_distance_across_A": "The shortest distance between an atom of the substrate and one of the film.", "contact_potential_eV": "The film's work function less the substrate's, on the bare faces that join."}, "search": ["the learned potential PET-MAD, with D3's dispersion, relaxed 48 placings of 3 pairs of endings, and has a work of separation of 4.21 J/m² for this one", "Co₂MnSi ends, before relaxing and in one cell of its face, in Si, Co at 0.8 Å, Mn at 1.6 Å, Co at 2.4 Å", "Ru ends, before relaxing and in one cell of its face, in Ru, Ru at 2.1 Å", "the potential has no spin, and was given Ni in place of Co", "in the search, ferromagnetic Co₂MnSi kept its bulk's structure throughout"], "other_endings": ["in the same DFT with Co₂MnSi ending in Co, Mn at 0.8 Å, Co at 1.6 Å, Si at 2.4 Å, which ranks 0.18 J/m² behind: contact potential +1.34 eV and work of separation 4.61 J/m², with a bare work function of 3.94 eV for Co₂MnSi and Ru–Co nearest across (its joined cell's furthest atom, of Ru, moved 0.74 Å)", "in the same DFT with Co₂MnSi ending in Mn, Co at 0.8 Å, Si at 1.6 Å, Co at 2.4 Å, which ranks 0.64 J/m² behind: contact potential +1.14 eV and work of separation 4.06 J/m², with a bare work function of 4.14 eV for Co₂MnSi and Ru–Mn nearest across (its joined cell's furthest atom, of Ru, moved 0.89 Å)"], "bonding": "shortest distance across 2.30 Å (Ru–Si, the film's atom first); contacts within 1.17 times their covalent radii and 0.7 Å of both atoms' shortest: Ru–Si 29.7 per nm² at 2.30–2.97 Å, Ru–Mn 2.5 per nm² at 2.61 Å, Ru–Co 14.9 per nm² at 2.64–2.83 Å", "structure": {"cell_A": [[0.0, 6.826, 0.0], [-5.911, -3.413, 0.0], [0.0, 0.0, 38.4]], "symbols": "Co Mn Co Si Co Mn Co Si Co Mn Co Si Co Mn Co Si Co Mn Co Si Co Mn Co Si Co Mn Co Si Co Mn Co Si Co Mn Co Si Co Mn Co Si Co Mn Co Si Co Mn Co Si Ru Ru Ru Ru Ru Ru Ru Ru Ru Ru Ru Ru Ru Ru Ru Ru Ru Ru Ru Ru Ru Ru Ru Ru Ru Ru Ru Ru Ru Ru Ru Ru Ru Ru Ru Ru Ru Ru Ru Ru Ru Ru", "substrate_atoms": 48, "positions_from_the_learned_potential_A": [[-1.97, 1.14, 6.78], [-3.94, 2.28, 7.58], [-3.94, 0.0, 8.38], [-1.97, 1.14, 9.19], [-3.94, 2.28, 9.99], [-3.94, 0.0, 10.8], [-1.97, 1.14, 11.6], [-3.94, 2.28, 12.41], [-3.94, 0.0, 13.21], [-1.97, 1.14, 14.01], [-3.94, 2.28, 14.82], [-3.94, 0.0, 15.62], [-1.97, 1.14, 16.43], [-3.94, 2.28, 17.23], [-3.94, 0.0, 18.04], [-1.97, 1.14, 18.84], [-3.94, -2.28, 6.78], [-5.91, -1.14, 7.58], [0.0, 0.0, 8.38], [-3.94, -2.28, 9.19], [-5.91, -1.14, 9.99], [0.0, 0.0, 10.8], [-3.94, -2.28, 11.6], [-5.91, -1.14, 12.41], [0.0, 0.0, 13.21], [-3.94, 4.55, 14.01], [-5.91, -1.14, 14.82], [0.0, 0.0, 15.62], [-3.94, 4.55, 16.43], [-0.0, 2.28, 17.23], [0.0, 0.0, 18.04], [-3.94, 4.55, 18.84], [-0.0, 4.55, 6.78], [-1.97, 5.69, 7.58], [-1.97, 3.41, 8.38], [-0.0, 4.55, 9.19], [-1.97, 5.69, 9.99], [-1.97, 3.41, 10.8], [-0.0, 4.55, 11.6], [-1.97, 5.69, 12.41], [-1.97, 3.41, 13.21], [0.0, 4.55, 14.01], [-1.97, 5.69, 14.82], [-1.97, 3.41, 15.62], [0.0, 4.55, 16.43], [-1.97, 5.69, 17.23], [-1.97, 3.41, 18.04], [0.0, 4.55, 18.84], [-0.83, 4.74, 31.62], [-2.24, 4.25, 29.51], [-0.83, 4.74, 27.32], [-2.23, 4.25, 25.15], [-0.83, 4.75, 22.94], [-2.26, 4.24, 20.74], [-2.52, 2.79, 31.62], [-3.92, 2.3, 29.51], [-2.52, 2.79, 27.32], [-3.92, 2.3, 25.16], [-2.55, 2.8, 23.0], [-3.94, 2.29, 19.77], [-5.89, -1.11, 31.62], [-1.39, 1.81, 29.51], [-5.9, -1.11, 27.32], [-1.4, 1.81, 25.16], [-5.9, -1.11, 23.07], [-1.41, 1.88, 20.94], [-4.21, 0.84, 31.62], [-5.61, 0.35, 29.51], [-4.21, 0.84, 27.32], [-5.61, 0.36, 25.16], [-4.18, 0.85, 23.01], [-5.55, 0.34, 20.96], [-1.67, 0.35, 31.62], [-3.08, -0.14, 29.51], [-1.67, 0.35, 27.32], [-3.08, -0.14, 25.16], [-1.68, 0.35, 22.92], [-3.09, -0.11, 20.76], [-5.05, 3.27, 31.62], [-0.55, 6.2, 29.51], [-5.05, 3.27, 27.32], [-0.55, 6.2, 25.15], [-5.05, 3.24, 23.0], [-0.53, 6.19, 20.74], [-3.36, -1.6, 31.62], [-4.77, -2.09, 29.51], [-3.36, -1.6, 27.32], [-4.76, -2.1, 25.16], [-3.36, -1.61, 22.94], [-4.82, -2.14, 20.95]], "relaxed_positions_A": [[-1.97, 1.14, 6.78], [-3.94, 2.28, 7.58], [-3.94, 0.0, 8.38], [-1.97, 1.14, 9.19], [-3.94, 2.28, 9.99], [-3.94, 0.0, 10.8], [-1.97, 1.14, 11.6], [-3.94, 2.28, 12.41], [-3.94, 0.0, 13.21], [-1.97, 1.14, 14.01], [-3.94, 2.28, 14.83], [-3.95, 0.01, 15.62], [-1.96, 1.13, 16.41], [-3.94, 2.28, 17.25], [-4.0, 0.04, 18.16], [-2.0, 1.01, 18.66], [-3.94, -2.28, 6.78], [-5.91, -1.14, 7.58], [0.0, 0.0, 8.38], [-3.94, -2.28, 9.19], [-5.91, -1.14, 9.99], [0.0, 0.0, 10.8], [-3.94, -2.28, 11.6], [-5.91, -1.14, 12.41], [0.0, 0.0, 13.21], [-3.94, 4.55, 14.01], [-5.91, -1.14, 14.84], [0.0, 0.0, 15.62], [-3.94, 4.56, 16.41], [-0.0, 2.28, 17.3], [0.06, 0.03, 18.15], [-3.82, 4.59, 18.65], [0.0, 4.55, 6.78], [-1.97, 5.69, 7.58], [-1.97, 3.41, 8.38], [0.0, 4.55, 9.19], [-1.97, 5.69, 9.99], [-1.97, 3.41, 10.8], [0.0, 4.55, 11.6], [-1.97, 5.69, 12.41], [-1.97, 3.41, 13.21], [-0.0, 4.55, 14.01], [-1.97, 5.69, 14.84], [-1.97, 3.41, 15.62], [-0.01, 4.55, 16.41], [-1.97, 5.69, 17.32], [-1.97, 3.35, 18.15], [-0.1, 4.64, 18.66], [-0.84, 4.72, 31.46], [-2.24, 4.24, 29.34], [-0.84, 4.72, 27.16], [-2.24, 4.24, 24.96], [-0.84, 4.72, 22.76], [-2.26, 4.24, 20.61], [-2.53, 2.77, 31.46], [-3.93, 2.29, 29.34], [-2.53, 2.77, 27.16], [-3.94, 2.29, 24.95], [-2.56, 2.79, 22.8], [-3.94, 2.29, 19.86], [-5.9, -1.13, 31.46], [-1.4, 1.8, 29.34], [-5.9, -1.13, 27.16], [-1.41, 1.8, 24.98], [-5.91, -1.13, 22.86], [-1.41, 1.86, 20.72], [-4.21, 0.82, 31.46], [-5.62, 0.34, 29.34], [-4.22, 0.82, 27.16], [-5.62, 0.34, 24.97], [-4.19, 0.84, 22.8], [-5.57, 0.32, 20.72], [-1.68, 0.34, 31.46], [-3.09, -0.15, 29.34], [-1.68, 0.34, 27.16], [-3.09, -0.16, 24.96], [-1.69, 0.34, 22.76], [-3.08, -0.14, 20.62], [-5.06, 3.26, 31.46], [-0.55, 6.19, 29.34], [-5.06, 3.26, 27.16], [-0.56, 6.19, 24.96], [-5.06, 3.23, 22.8], [-0.56, 6.17, 20.62], [-3.37, -1.61, 31.46], [-4.78, -2.1, 29.34], [-3.37, -1.61, 27.16], [-4.78, -2.1, 24.98], [-3.38, -1.62, 22.76], [-4.83, -2.14, 20.72]], "largest_force_eV_per_A": 0.075}, "run_times": ["structure search with the learned potential PET-MAD and D3 (90 atoms): 125 s on 16 vCPUs (Intel Xeon).", "r²SCAN+rVV10 relaxation of a slab in our DFT code, 7 runs (42 to 90 atoms): 67 to 3,605 s each on 16 vCPUs (AMD EPYC, Intel Xeon).", "r²SCAN+rVV10 single point of a slab in our DFT code, 3 runs (90 atoms): 340 to 602 s each on 60 vCPUs (AMD EPYC).", "r²SCAN+rVV10 single point of a slab in our DFT code, 4 runs (42 to 48 atoms): 61 to 163 s each on 16 vCPUs (AMD EPYC, Intel Xeon)."]}